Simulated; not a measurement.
{"formula": "NiGe2", "space_group": "Cmce", "property": "lattice thermal conductivity", "of": {"temperature_K": 300}, "method": {"name": "the phonons' Boltzmann equation with three-phonon, four-phonon and isotope scattering but none by electrons, and wave-like tunnelling between branches, on forces from r²SCAN", "program": "The DFT code, phono3py 4.13 and FourPhonon 1.3, with our own scripts for the force constants", "known_error": "In our test on six metals, against the lattice's part in published calculations that have the electrons' scattering, three came within 15% and three were about 2 to 4 times too high, and four carbides and nitrides that we checked for their high values were 4 to 9 times too high."}, "notes": ["The conductivity is a mean over directions, for the perfect lattice as it is at 0 K, whether or not that survives to this temperature.", "The force constants were fitted to the forces in 118 randomly displaced supercells, without the long-range forces of Born charges, which need a gap.", "In r²SCAN the crystal has no gap, or one of under 0.1 eV. Heat that electrons carry, which is most of a good metal's, is left out, and so is their scattering of phonons. In our test, InAs, InSb and black phosphorus, whose calculated gaps are under 0.1 eV, came within 13% of their measured conductivities. Cu, TiC and θ-TaN came within 15% of the lattice's part in published calculations that have that scattering, but W was 4 times as high. Al was about 2 to 3.5 times as high as published even without it. TiN, HfN, TaC and NbC, which were checked for their high values, were 4 to 9 times as high as published lattice parts.", "The strongest bonds set the cubic forces' share, which says little of a loosely held atom.", "The carriers' medians are weighted by the heat that each mode carries, and that of the free path needn't be the product of the other two. These medians follow whichever modes still carry the heat, so more scattering can raise them.", "Branches are counted from the lowest at each wavevector.", "The phonons' mesh has 810 wavevectors, and a listed mode's share of the heat is that of all its equivalent wavevectors together. The modes nearest Γ also stand for the longer waves that the mesh misses, so their shares, and those of the lowest frequencies, depend on the mesh.", "Tunnelling between branches is in the conductivity, and is left out of the shares of the heat and of the medians. Tunnelling isn't calculated again for any figure in grains, with one isotope or without four-phonon scattering.", "The grains' walls are taken to scatter every phonon.", "The heat capacity and the diffusivity too are the vibrations' alone.", "The supercells' electrons are smeared by 0.2 eV, which weakens any anomaly that comes from the Fermi surface.", "Wavevectors q are in the reciprocal axes of the conventional cell.", "The remaining notes are on the crystal's structure and ground state.", "A real form can lie above another if it is made at high pressure or temperature. DFT can also misrank two forms, as r²SCAN puts rutile above anatase, and hcp Co above bcc."], "values": {"conductivity_W_per_m_K": 3.4, "conductivity_by_axis_W_per_m_K": {"a": 3.1, "b": 3.4, "c": 3.9}, "isotopically_pure_conductivity_W_per_m_K": 3.5, "conductivity_in_100_nm_grains_W_per_m_K": 2.6, "lattice_thermal_diffusivity_mm2_per_s": 1.3, "isochoric_heat_capacity_MJ_per_m3_K": 2.65, "heat_carriers": {"median_free_path_nm": 19, "median_speed_km_per_s": 2.5, "median_lifetime_ps": 5.5, "percent_of_heat_capacity_that_carries_half_the_heat": 0.87}, "frequency_below_which_heat_is_carried_cm-1": {"50%": 61, "90%": 148}, "percent_of_heat_by_frequency_cm-1": {"0 to 40": 32, "40 to 60": 17, "60 to 80": 17, "80 to 100": 10, "100 to 120": 7, "120 to 140": 4, "140 to 160": 6, "160 to 180": 3, "over 180": 4}, "percent_of_heat_by_branch": {"1": 16, "2": 25, "3": 30, "4": 4, "5": 3, "6": 1, "7 to 36": 22}, "modes_that_carry_the_most_heat": [{"branch": 3, "at": "q = (1/5, 0, 0)", "equivalent_wavevectors": 2, "frequency_cm-1": 32, "speed_km_per_s": 5.0, "lifetime_ps": 56, "percent_of_heat": 4.6}, {"branch": 3, "at": "q = (0, 0, 1/9)", "equivalent_wavevectors": 2, "frequency_cm-1": 35, "speed_km_per_s": 5.3, "lifetime_ps": 40, "percent_of_heat": 3.9}, {"branch": 3, "at": "q = (0, 1/9, 0)", "equivalent_wavevectors": 2, "frequency_cm-1": 35, "speed_km_per_s": 5.3, "lifetime_ps": 34, "percent_of_heat": 3.3}, {"branch": 3, "at": "q = (0, 1/9, 1/9)", "equivalent_wavevectors": 4, "frequency_cm-1": 47, "speed_km_per_s": 5.0, "lifetime_ps": 14, "percent_of_heat": 2.1}, {"branch": 2, "at": "q = (1/5, 0, 1/9)", "equivalent_wavevectors": 4, "frequency_cm-1": 27, "speed_km_per_s": 2.9, "lifetime_ps": 43, "percent_of_heat": 2.1}, {"branch": 2, "at": "q = (1/5, 1/9, 0)", "equivalent_wavevectors": 4, "frequency_cm-1": 26, "speed_km_per_s": 2.9, "lifetime_ps": 41, "percent_of_heat": 1.9}, {"branch": 2, "at": "q = (1/5, 1/9, 1/9)", "equivalent_wavevectors": 8, "frequency_cm-1": 31, "speed_km_per_s": 2.8, "lifetime_ps": 24, "percent_of_heat": 1.9}, {"branch": 2, "at": "q = (0, 1/9, 1/9)", "equivalent_wavevectors": 4, "frequency_cm-1": 28, "speed_km_per_s": 2.9, "lifetime_ps": 34, "percent_of_heat": 1.7}], "heat_capacity_weighted_anharmonic_linewidth_percent_of_frequency": 2.5, "cubic_forces_at_classical_thermal_displacements_percent_of_harmonic": 21, "four_phonon_percent_of_heat_carrying_phonons_scattering": 7, "tunnelling_percent_of_conductivity": 9}, "structure": {"cell": {"a": 10.806, "b": 5.74, "c": 5.731}, "sites": [["Ni", "8d", 0.1156, 0, 0], ["Ge", "8e", 0.25, 0.2445, 0.25], ["Ge", "8f", 0, 0.1546, 0.3434]], "relaxed_in": "r²SCAN", "starting_structure": "a calculated one from the Materials Project"}, "ground_state": {"method": "r²SCAN", "program": "dft", "energy_above_hull_meV_per_atom": 89, "magnetic_order": "none"}, "notes_on_the_results": {"notes": ["The conductivity would be 7% higher without four-phonon scattering, and unchanged in the relaxation-time approximation.", "Our own correction for the longest sound waves, which phono3py's mesh samples poorly, gives 12% of the conductivity.", "A separate calculation of its harmonic spectrum, by frozen waves, found no imaginary mode at its own wavevectors.", "The remaining notes are on the crystal's structure and ground state.", "Another structure of this formula, one built by analogy with a form of NiSi₂, in space group Fm-3m, lies 26 meV per atom below the crystal."]}, "run_times": {"this_property": ["Drawing of randomly displaced supercells: 1 s on 4 vCPUs (AMD EPYC).", "r²SCAN single point, 122 runs: from 14 s (36 atoms, 3×3×3 k-mesh) to 1.7 min (60 atoms, 48 k-points) on 16 vCPUs, summing to 79 min.", "phono3py and FourPhonon, phonon Boltzmann transport with three-phonon scattering and randomly sampled four-phonon processes, after a fit of force constants to given forces (12 atoms, 810 three-phonon q-points): 4.4 min on 16 vCPUs (AMD EPYC).", "Together these used 22 vCPU-hours."]}}